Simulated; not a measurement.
{"formula": "NaCrF4", "space_group": "P2_1/c", "property": "lattice thermal conductivity", "of": {"temperature_K": 300}, "method": {"name": "the phonons' Boltzmann equation with three-phonon, four-phonon and isotope scattering but none by spins, and wave-like tunnelling between branches, on forces from r²SCAN+U", "program": "The DFT code, phono3py 4.13 and FourPhonon 1.3, with our own scripts for the force constants", "known_error": "In our test of r²SCAN near 300 K on 7 crystals with such strongly damped phonons, it was typically a factor of 1.4 from the measured value, and mostly too low. None of those was a metal or a magnet, or held hydrogen."}, "notes": ["The conductivity is a mean over directions, for the perfect lattice as it is at 0 K, whether or not that survives to this temperature.", "The force constants were fitted to the forces in 70 randomly displaced supercells, with Born charges found by perturbation theory with PBEsol+U, on the crystal as relaxed in that, with a U of 2.8 eV on Cr.", "The forces are those of the antiferromagnetic state that was calculated, at 0 K. Heat that the spins carry is left out, and so is their scattering of phonons. That scattering would lower the lattice's part, above all where the spins are disordered. In our test at 300 K, MnF₂, MnO and MnTe, and NiO and Fe₂O₃ with a U, came out at 0.7 to 1.4 times their measured conductivities, but Cr₂O₃ at 3.4 times.", "The strongest bonds set the cubic forces' share, which says little of a loosely held atom.", "The carriers' medians are weighted by the heat that each mode carries, and that of the free path needn't be the product of the other two. These medians follow whichever modes still carry the heat, so more scattering can raise them.", "The carriers' speed along a direction is only its part that way, and the figures that name no direction are of the mean.", "Branches are counted from the lowest at each wavevector.", "The phonons' mesh has 225 wavevectors, and a listed mode's share of the heat is that of all its equivalent wavevectors together. The modes nearest Γ also stand for the longer waves that the mesh misses, so their shares, and those of the lowest frequencies, depend on the mesh. The four-phonon rates are sampled at random, so the lifetime and share of a mode that is scattered mostly that way can be far off.", "Tunnelling between branches is in the conductivity, and is left out of the shares of the heat and of the medians.", "An element's sites are numbered in the order in which the structure lists them.", "The heat capacity and the diffusivity too are the vibrations' alone.", "Wavevectors q are in the reciprocal axes of the conventional cell.", "The remaining notes are on the crystal's structure and ground state.", "In our tests on five chlorides and bromides, the gap in r²SCAN with a U was up to 1.5 eV too narrow. We have tested no fluoride, whose gap may be several eV too narrow.", "r²SCAN+U can choose the wrong magnetic order, or give one to a crystal that really has none."], "caution": "Some of these results are doubtful; see the notes after them.", "values": {"conductivity_W_per_m_K": 2.1, "conductivity_by_axis_W_per_m_K": {"a": 1.4, "b": 2.0, "c": 2.8}, "isotopically_pure_conductivity_W_per_m_K": 2.1, "conductivity_in_100_nm_grains_W_per_m_K": 1.9, "conductivity_by_axis_within_one_100_nm_grain_W_per_m_K": {"a": 1.2, "b": 1.8, "c": 2.5}, "frequency_below_which_heat_is_carried_in_100_nm_grains_cm-1": {"50%": 68, "90%": 399}, "percent_of_heat_by_the_lowest_three_branches_in_100_nm_grains": 53, "lattice_thermal_diffusivity_mm2_per_s": 0.75, "isochoric_heat_capacity_MJ_per_m3_K": 2.76, "heat_carriers": {"median_free_path_nm": 6.8, "median_speed_km_per_s": 2.6, "median_lifetime_ps": 2.7, "percent_of_heat_capacity_that_carries_half_the_heat": 1.1}, "heat_carriers_along_the_best_direction": {"median_speed_km_per_s": 2.5, "median_lifetime_ps": 2.1, "percent_of_heat_capacity_that_carries_half_the_heat": 0.87}, "heat_carriers_along_the_worst_direction": {"median_speed_km_per_s": 1.5, "median_lifetime_ps": 4.5, "percent_of_heat_capacity_that_carries_half_the_heat": 0.3}, "frequency_below_which_heat_is_carried_cm-1": {"50%": 60, "90%": 388}, "percent_of_heat_by_frequency_cm-1": {"0 to 50": 37, "50 to 100": 31, "100 to 150": 8, "150 to 200": 5, "200 to 250": 3, "250 to 300": 2, "300 to 350": 2, "350 to 400": 3, "400 to 450": 6, "over 450": 3}, "percent_of_heat_by_branch": {"1": 21, "2": 21, "3": 17, "4": 5, "5": 2, "6": 2, "7 to 72": 32}, "modes_that_carry_the_most_heat": [{"branch": 3, "at": "q = (0, 0, 1/5)", "equivalent_wavevectors": 2, "frequency_cm-1": 57, "speed_km_per_s": 5.7, "lifetime_ps": 7.1, "percent_of_heat": 4.0}, {"branch": 1, "at": "q = (0, 0, 1/5)", "equivalent_wavevectors": 2, "frequency_cm-1": 23, "speed_km_per_s": 2.7, "lifetime_ps": 29, "percent_of_heat": 3.7}, {"branch": 3, "at": "q = (0, 1/9, 0)", "equivalent_wavevectors": 2, "frequency_cm-1": 38, "speed_km_per_s": 5.3, "lifetime_ps": 8.5, "percent_of_heat": 2.8}, {"branch": 2, "at": "q = (0, 1/9, 1/5)", "equivalent_wavevectors": 4, "frequency_cm-1": 41, "speed_km_per_s": 3.4, "lifetime_ps": 7.7, "percent_of_heat": 2.4}, {"branch": 2, "at": "q = (1/5, 1/9, 0)", "equivalent_wavevectors": 4, "frequency_cm-1": 28, "speed_km_per_s": 2.8, "lifetime_ps": 10, "percent_of_heat": 2.1}, {"branch": 2, "at": "q = (1/5, 0, 0)", "equivalent_wavevectors": 2, "frequency_cm-1": 18, "speed_km_per_s": 2.2, "lifetime_ps": 26, "percent_of_heat": 2.1}, {"branch": 3, "at": "q = (1/5, 0, −1/5)", "equivalent_wavevectors": 2, "frequency_cm-1": 56, "speed_km_per_s": 5.0, "lifetime_ps": 5.1, "percent_of_heat": 2.0}, {"branch": 3, "at": "q = (1/5, 0, 0)", "equivalent_wavevectors": 2, "frequency_cm-1": 40, "speed_km_per_s": 4.3, "lifetime_ps": 6.1, "percent_of_heat": 1.9}], "heat_capacity_weighted_anharmonic_linewidth_percent_of_frequency": 4.2, "cubic_forces_at_classical_thermal_displacements_percent_of_harmonic": 19, "four_phonon_percent_of_heat_carrying_phonons_scattering": 17, "tunnelling_percent_of_conductivity": 27}, "structure": {"cell": {"a": 7.785, "b": 5.287, "c": 7.363, "beta": 100.58}, "sites": [["Na", "4e", 0.1404, 0.219, 0.3863], ["Cr", "4e", 0.3316, 0.7408, 0.2011], ["F", "4e", 0.1269, 0.5491, 0.188], ["F", "4e", 0.1966, 0.0225, 0.1226], ["F", "4e", 0.333, 0.6362, 0.95], ["F", "4e", 0.4547, 0.0685, 0.7964]], "relaxed_in": "r²SCAN+U (U = 1 eV on Cr)", "starting_structure": "a measured one from the Crystallography Open Database"}, "ground_state": {"method": "r²SCAN+U", "program": "dft", "energy_above_hull_meV_per_atom": 0, "magnetic_order": "antiferromagnetic"}, "notes_on_the_results": {"notes": ["The conductivity would be 17% higher without four-phonon scattering, and 1% lower in the relaxation-time approximation.", "Our own correction for the longest sound waves, which phono3py's mesh samples poorly, gives 11% of the conductivity.", "The grains' walls are taken to scatter every phonon. The conductivity in grains includes 0.55 W/(m K) of tunnelling, which was calculated again with the walls' scattering added to the modes' widths. The values by axis within one grain include tunnelling.", "Tunnelling isn't calculated again for the mean values without four-phonon scattering and with one isotope of each element, but is held at 0.55 W/(m K).", "By the fitted force constants, the lowest optical mode at Γ is 61 cm⁻¹, with 59% of its kinetic energy on F (32% on F2 and 15% on F1) and 35% on Na; and the lowest mode of the waves that double the cell, at q = (1/2, 0, 0), is 12 cm⁻¹, moving the atoms mostly along b, with 50% of its kinetic energy on F (14% on F2 and 13% on F3), 35% on Cr and 15% on Na. Under 40 cm⁻¹ the fit can be off by tens of cm⁻¹, and can hide a weak instability. A mode can be low because its atoms are heavy, so these shares needn't show which atom is held most loosely.", "At 300 K its phonons are strongly damped. Heat then also shifts their frequencies, which is left out, and can change the value by a third or more.", "In its harmonic spectrum, by frozen waves, a mode at Γ or on the zone's boundary is too soft, beside the calculation's noise, to be sure of its frequency or that it's real.", "The remaining notes are on the crystal's structure and ground state.", "In rougher runs, whose k-points may differ, another magnetic order lies only 2.3 meV per Cr above the one that is given, and has a gap in r²SCAN+U that is about 0.4 eV narrower."]}, "run_times": {"this_property": ["Drawing of randomly displaced supercells: 3 s on 4 vCPUs (Intel Xeon).", "r²SCAN+U single point, 74 runs (spin-polarised): from 14 s (96 atoms, 2 k-points) to 77 s (120 atoms, 2×2×2 k-mesh) on 16 vCPUs (AMD EPYC), summing to 38 min.", "PBEsol+U single point (24 atoms, 32 k-points, spin-polarised): 41 s on 4 vCPUs (Intel Xeon).", "PBEsol+U single point (24 atoms, 120 k-points, spin-polarised): 22 s on 16 vCPUs (AMD EPYC).", "PBEsol+U relaxation (24 atoms, 32 k-points, spin-polarised, 6 steps): 13 s on 16 vCPUs (AMD EPYC).", "PBEsol+U single point with band energies, 3 runs (24 atoms, 120 k-points, spin-polarised): from 23 s (bands at 15 k-points) to 47 s (bands at 134 k-points) on 16 vCPUs (AMD EPYC), summing to 96 s.", "PBEsol+U DFPT permittivity and Born charges with their ground state (24 atoms, 32 k-points, further k-points of its own for the field's response, spin-polarised): 56 s on 16 vCPUs (AMD EPYC).", "phono3py and FourPhonon, phonon Boltzmann transport with three-phonon scattering and randomly sampled four-phonon processes, after a fit of force constants to given forces (24 atoms, 225 three-phonon q-points): 5.3 min on 16 vCPUs (Intel Xeon).", "Together these used 12 vCPU-hours."]}}